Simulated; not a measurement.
{"material": "amorphous Si₂₆Ge₂₄Te₂₆Se₂₄", "family": "selector and phase-change alloys", "design": {"base": "Ge", "second": "Te", "second_percent": 26, "third": "Se", "third_percent": 24, "fourth": "Si", "fourth_percent": 26}, "nominal_atomic_percent": {"Ge": 24.0, "Se": 24.0, "Si": 26.0, "Te": 26.0}, "method": "One cell of this glass, which learned potentials quenched from the melt and DFT then relaxed. One cell's values scatter about the glass's. The melts were cooled under a load, which was chosen to bring six trial glasses near their measured densities. So fast a quench leaves more disorder than a real glass has, and the composition may really crystallise or unmix. VASP then calculated the cells in r²SCAN+rVV10 at one k-point, without spin. A cell counts as relaxed if no force is over 0.15 eV/Å. A learned potential proposes how the ions follow a strain or a field, and directions in which it slides are pinned. That can leave one cell's modulus a fifth too high. The moduli are Voigt's averages, an upper bound. Neighbours are counted within 0.4 Å of the sum of their covalent radii but not across four-membered rings, and their means are over the atoms. The mean bond length averages each kind of bond's median. The formation energy is from the elements' crystals and molecules, whose runs had their own cutoff and k-meshes, with no correction. The electrons' responses are plain r²SCAN's. The spectrum is of independent electrons on a finer mesh, with the empty bands raised by HSE06's shift. Tauc's line is fitted where α is 100,000 to 400,000 per cm. The index is at 1550 nm, from that spectrum alone. The index leaves out the defects' absorption, below the Tauc gap or under 0.25 eV in r²SCAN. A nearly gapless cell's index can be a fifth from the others'.", "check_against_measurements": {"summary": "Against measurements on chalcogenide films and glasses, this method's mean error, and its root-mean-square error in a change, were: density 3% low and 4% (32 cases, and 1 with no value); Young's modulus 14% low and 20% (32 cases); index 7% high and 11% (18 cases); dielectric constant κ 4% high and 24% (8 cases, and 2 with no value); Tauc gap 22% low and 29% (27 cases). Over amorphous materials of all sorts, they were 1% high and 2% for 50 bond lengths, and 1% high and 13% for 53 coordination numbers. Between like materials the Tauc gap did no better than predicting no change. There were too few cases to judge dielectric constant κ. No formation energy or thermal conductivity was compared.", "properties": {"density": {"bar": "met", "least_change_taken_as_resolved": "10%"}, "Young's modulus": {"bar": "missed, with an error in a change of 20%, against a bar of 13% and 44% for predicting no change", "least_change_taken_as_resolved": "22%"}, "refractive index": {"bar": "missed, with an error in a change of 11%, against a bar of 3.5% and 22% for predicting no change", "least_change_taken_as_resolved": "13%"}, "mean bond length": {"bar": "missed, with an error in a change of 2.7% among films, against a bar of 2% and 22% for predicting no change", "least_change_taken_as_resolved": "4%"}, "mean coordination number": {"bar": "missed, with an error in a change of 13% (15% among films), against a bar of 10% and 69% for predicting no change", "least_change_taken_as_resolved": "17%"}}, "failed": {"Tauc gap, between like materials": "an error in a change of 29%, against a bar of 9% and 24% for predicting no change"}}, "atoms_in_the_cell": {"Ge": 24, "Se": 24, "Si": 26, "Te": 26}, "density_g_per_cm3": 4.396, "youngs_modulus_gpa": 28.295, "mean_coordination": 3.0, "mean_bond_length_angstrom": 2.488, "formation_energy_ev_per_atom": -0.052, "static_dielectric_constant": 13.102, "refractive_index": 3.308, "tauc_gap_ev": 1.037, "bulk_modulus_gpa": 20.824, "shear_modulus_gpa": 11.109, "electronic_dielectric_constant": 9.892, "hse06_gap_between_levels_at_gamma_ev": 1.11, "failures": [], "structure_from_the_learned_potential": {"cubic_cell_side_angstrom": 14.34, "positions_angstrom": {"Ge": [[1.573, 0.187, 7.977], [9.54, 10.878, 1.378], [2.536, 10.352, 0.777], [12.041, 1.926, 10.222], [0.06, 10.656, 6.277], [3.03, 5.598, 3.803], [6.55, 2.384, 7.186], [13.943, 10.259, 8.792], [6.572, 3.506, 4.938], [2.337, 13.596, 4.325], [11.987, 4.285, 0.071], [9.106, 6.833, 4.825], [2.998, 14.229, 0.864], [1.617, 1.075, 2.679], [11.302, 7.158, 1.913], [6.872, 8.181, 7.025], [4.034, 7.326, 2.314], [3.678, 9.35, 3.973], [6.505, 6.43, 2.337], [10.071, 3.673, 6.682], [5.267, 3.546, 8.94], [8.403, 0.166, 0.166], [0.71, 13.057, 6.075], [6.446, 9.114, 9.417]], "Se": [[11.336, 9.326, 0.859], [13.254, 7.503, 12.794], [8.983, 9.314, 6.118], [5.164, 12.566, 9.8], [1.495, 5.974, 9.763], [13.088, 3.316, 4.416], [6.638, 2.161, 12.013], [11.487, 6.995, 4.234], [7.04, 8.859, 13.177], [9.896, 0.304, 2.325], [5.567, 10.096, 5.71], [11.803, 11.49, 8.429], [13.49, 5.674, 1.616], [0.725, 4.517, 12.871], [12.36, 10.36, 4.93], [5.548, 12.368, 13.653], [12.934, 12.651, 1.614], [8.695, 12.406, 9.382], [9.847, 1.722, 13.176], [4.745, 5.722, 8.154], [11.377, 0.4, 6.251], [8.286, 12.645, 4.75], [4.492, 5.378, 11.972], [5.486, 0.601, 3.055]], "Si": [[11.941, 1.813, 14.047], [7.266, 11.121, 12.666], [9.957, 12.47, 3.195], [1.165, 7.345, 7.991], [6.225, 4.195, 11.021], [4.477, 1.356, 11.926], [0.434, 6.405, 14.126], [12.934, 5.239, 12.394], [7.624, 10.453, 4.666], [3.729, 6.442, 10.075], [12.172, 0.499, 1.689], [12.178, 12.299, 3.821], [2.919, 3.128, 3.506], [4.107, 8.776, 9.986], [7.739, 8.032, 11.114], [13.616, 1.304, 3.395], [2.357, 12.33, 11.696], [10.439, 11.132, 10.181], [9.162, 12.185, 13.675], [4.482, 13.319, 11.836], [4.289, 0.419, 5.06], [5.215, 2.862, 3.034], [12.233, 2.499, 6.411], [1.376, 9.172, 4.747], [6.972, 11.265, 10.323], [13.159, 14.014, 5.002]], "Te": [[11.883, 4.676, 10.266], [11.335, 12.049, 12.368], [3.068, 2.126, 13.814], [13.674, 1.337, 12.331], [2.799, 7.164, 14.329], [2.859, 9.233, 7.812], [3.752, 11.765, 2.866], [5.51, 5.95, 4.9], [1.083, 6.594, 5.428], [14.058, 2.404, 8.238], [8.848, 2.117, 8.365], [13.088, 7.742, 7.909], [6.118, 4.033, 1.075], [9.066, 3.619, 4.233], [3.134, 2.517, 5.952], [1.131, 12.513, 13.911], [3.227, 2.236, 9.898], [10.113, 8.608, 10.408], [0.611, 13.007, 10.0], [8.325, 5.536, 11.199], [2.682, 9.819, 11.817], [9.662, 6.129, 7.359], [5.833, 14.24, 6.943], [0.499, 9.357, 2.395], [7.385, 9.699, 2.277], [9.754, 5.459, 0.708]]}}, "structure_relaxed_by_dft": {"cubic_cell_side_angstrom": 14.266, "positions_angstrom": {"Ge": [[1.671, 0.147, 7.901], [9.511, 10.827, 1.406], [2.439, 10.273, 0.738], [11.996, 1.804, 10.165], [0.021, 10.558, 6.229], [3.042, 5.582, 3.771], [6.579, 2.349, 7.167], [13.837, 10.158, 8.744], [6.586, 3.446, 4.917], [2.351, 13.512, 4.277], [11.892, 4.309, 0.072], [9.036, 6.819, 4.832], [2.893, 14.148, 0.808], [1.614, 1.087, 2.65], [11.233, 7.165, 1.954], [6.768, 8.091, 7.03], [4.037, 7.318, 2.297], [3.663, 9.383, 3.918], [6.501, 6.354, 2.231], [10.044, 3.689, 6.717], [5.275, 3.525, 8.884], [8.369, 0.169, 0.159], [0.746, 12.919, 6.028], [6.401, 9.043, 9.397]], "Se": [[11.272, 9.276, 0.785], [13.202, 7.51, 12.574], [8.885, 9.259, 6.125], [5.122, 12.488, 9.778], [1.475, 5.893, 9.67], [13.058, 3.348, 4.413], [6.626, 2.117, 11.912], [11.428, 6.976, 4.273], [6.99, 8.81, 13.155], [9.822, 0.376, 2.329], [5.452, 10.099, 5.676], [11.724, 11.434, 8.352], [13.373, 5.783, 1.589], [0.648, 4.459, 12.891], [12.247, 10.292, 4.867], [5.525, 12.323, 13.619], [12.855, 12.618, 1.607], [8.63, 12.327, 9.321], [9.827, 1.76, 13.127], [4.704, 5.69, 8.047], [11.32, 0.421, 6.237], [8.205, 12.598, 4.749], [4.484, 5.414, 11.9], [5.547, 0.543, 3.019]], "Si": [[11.926, 1.837, 13.977], [7.232, 11.065, 12.64], [9.884, 12.441, 3.2], [1.104, 7.277, 7.922], [6.208, 4.189, 10.97], [4.458, 1.355, 11.872], [0.397, 6.444, 13.993], [12.808, 5.234, 12.303], [7.543, 10.41, 4.667], [3.699, 6.404, 9.973], [12.119, 0.547, 1.707], [12.098, 12.257, 3.816], [2.95, 3.12, 3.427], [4.065, 8.721, 9.936], [7.699, 7.975, 11.096], [13.564, 1.328, 3.413], [2.321, 12.257, 11.614], [10.388, 11.079, 10.12], [9.136, 12.123, 13.624], [4.431, 13.252, 11.805], [4.292, 0.406, 5.007], [5.25, 2.801, 2.996], [12.213, 2.511, 6.414], [1.368, 9.136, 4.686], [6.926, 11.203, 10.304], [13.109, 13.94, 5.002]], "Te": [[11.817, 4.552, 10.175], [11.288, 12.042, 12.273], [3.079, 2.159, 13.776], [13.666, 1.27, 12.263], [2.796, 7.095, 14.262], [2.816, 9.189, 7.783], [3.723, 11.763, 2.694], [5.581, 5.94, 4.807], [1.04, 6.574, 5.338], [14.041, 2.327, 8.211], [8.857, 2.093, 8.402], [12.939, 7.602, 7.776], [6.231, 3.907, 1.038], [9.098, 3.565, 4.259], [3.168, 2.531, 5.885], [1.023, 12.408, 13.785], [3.206, 2.253, 9.871], [10.084, 8.555, 10.394], [0.586, 12.903, 9.898], [8.309, 5.505, 11.254], [2.716, 9.745, 11.81], [9.512, 6.123, 7.407], [5.759, 14.141, 6.933], [0.398, 9.369, 2.371], [7.389, 9.592, 2.306], [9.64, 5.428, 0.875]]}}, "run_times": ["melt and quench on a learned NEP in LAMMPS, and an anneal on PET-MAD-S 1.6, 6 runs (100 atoms): 1,034 to 1,222 s each on 4 vCPUs (AMD EPYC, Intel Xeon).", "r²SCAN+rVV10 relaxation in VASP, 6 runs (100 atoms): 442 to 1,194 s each on 16 vCPUs (AMD EPYC, Intel Xeon).", "r²SCAN response to a field in VASP, 4 runs (100 atoms): 940 to 2,595 s each on 16 vCPUs (AMD EPYC, Intel Xeon).", "r²SCAN+rVV10 force constants in VASP, 4 runs (100 atoms): 547 to 782 s each on 16 vCPUs (AMD EPYC, Intel Xeon).", "r²SCAN+rVV10 elastic constants in VASP, 6 runs (100 atoms): 712 to 1,790 s each on 16 vCPUs (AMD EPYC, Intel Xeon).", "HSE06 levels in VASP, 4 runs (100 atoms): 151 to 200 s each on 16 vCPUs (AMD EPYC).", "r²SCAN optical spectrum in VASP, 4 runs (100 atoms): 336 to 923 s each on 16 vCPUs (AMD EPYC, Intel Xeon)."]}